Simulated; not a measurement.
{"formula": "Ag2InF5", "space_group": "Pnma", "property": "relaxed structure and formation energy", "method": {"name": "r²SCAN", "program": "dft", "known_error": "On oxides and halides in our tests, it missed measured formation enthalpies by 0.07 eV per atom and volumes by 1% on average. Its competing phases and elements may have used any of our builds. Put on one zero, their energies agreed within 0.13 meV per atom in nine of ten, but about one magnetic run in fifty ended in another state."}, "notes": ["A learned potential took the relaxation's first steps, and DFT finished it. No distortion of lower symmetry was looked for, except any that an order of spins or orbitals brings, so the crystal may be unstable against one.", "The hull is built from a list of measured and predicted phases of these elements, in the same method. Most of those were relaxed by a learned potential and then loosely by DFT, which in a few left the potential's cell as it was.", "In our tests the cohesive energies of 22 transition metals missed by 0.4 eV per atom on average, and a compound carries its elements' errors in proportion.", "A label such as F1 counts that element's sites, in the structure's order.", "The formation energy is relative to fcc Ag, tetragonal In and F₂ molecules.", "Our list of phases has no other structure of this formula, so none was compared.", "r²SCAN puts Cu's and Ag's filled d levels too high, so such a compound's gap is typically 1 to 2 eV too narrow, and can close."], "values": {"formation_energy_eV_per_atom": -2.009, "energy_above_hull_meV_per_atom": 0, "cohesive_energy_eV_per_atom": 3.58, "band_gap_eV": 1.35, "gap_is_direct": true, "least_direct_gap_eV": 1.35, "density_g_per_cm3": 6.62, "volume_Å3_per_atom": 13.34, "magnetic_order": "none", "dimensions_of_bonding": 3, "is_polar": false, "nearest_neighbours_Å": {"In–F": 2.08, "Ag–F": 2.43}, "neighbours": {"Ag": "8 F at 2.43 to 2.66 Å [1 more F at 3.12 Å]", "In": "7 F at 2.08 to 2.18 Å", "F1": "1 In at 2.13 Å and 4 Ag (2 at 2.43 and 2 at 2.58 Å)", "F2": "1 In at 2.08 Å and 4 Ag (2 at 2.56 and 2 at 2.66 Å)", "F3": "1 In at 2.12 Å and 4 Ag at 2.51 Å", "F4": "2 In at 2.16 and 2.18 Å (109° apart) and 2 Ag at 2.60 and 2.65 Å"}, "shortest_distances_of_other_pairs_Å": {"Ag–Ag": 3.34, "Ag–In": 3.45, "In–In": 3.53}, "lowest_mixture_of_other_formulas": [{"formula": "Ag3InF6", "space_group": "P2_1/c", "share_of_atoms": 0.833, "formation_energy_eV_per_atom": -1.826, "structure_is_from": "the Materials Project"}, {"formula": "InF3", "space_group": "R-3c", "share_of_atoms": 0.167, "formation_energy_eV_per_atom": -2.804, "structure_is_from": "the Materials Project"}], "energy_above_that_mixture_meV_per_atom": -20}, "structure": {"cell": {"a": 10.078, "b": 6.843, "c": 6.192}, "sites": [["Ag", "8d", 0.1711, 0.006, 0.0437], ["In", "4c", 0.0043, 0.25, 0.5698], ["F", "4c", 0.0152, 0.25, 0.9131], ["F", "4c", 0.1736, 0.25, 0.3782], ["F", "4c", 0.3034, 0.25, 0.8304], ["F", "8d", 0.0764, 0.5403, 0.6564]], "relaxed_in": "r²SCAN", "before_relaxation": {"source": "a calculated one from the Alexandria database", "space_group": "Pnma", "cell": {"a": 10.369, "b": 6.93, "c": 6.378}, "sites": [["Ag", "8d", 0.1716, 0.0036, 0.0357], ["In", "4c", 0.0047, 0.25, 0.5694], ["F", "4c", 0.0199, 0.25, 0.9096], ["F", "4c", 0.1727, 0.25, 0.3822], ["F", "4c", 0.3081, 0.25, 0.8263], ["F", "8d", 0.0762, 0.5407, 0.6532]]}}, "notes_on_the_results": {"notes": ["Through its 8 F, Ag shares faces with 4 Ag, edges with 1 Ag and 4 In, and corners with 6 Ag and 2 In. Through its 7 F, In shares edges with 8 Ag and 2 In, and corners with 4 Ag.", "The relaxed crystal is itself among the listed phases, one from Alexandria.", "No moments survive from a start with parallel spins.", "The band gap is direct, at Γ."]}, "run_times": {"relaxation_and_ground_state": ["The learned potential PET-MAD, first guess at the structure, which DFT may not use (32 atoms): 21 s on 4 vCPUs (AMD EPYC).", "r²SCAN single point (32 atoms, 24 k-points, spin-polarised): 42 s on 4 vCPUs (Intel Xeon).", "r²SCAN relaxation, 2 runs (32 atoms): 14 s (24 k-points, 6 steps) and 28 s (90 k-points, 2 steps) on 16 vCPUs.", "r²SCAN single point with band energies (32 atoms, 24 k-points, bands at 57 k-points): 46 s on 16 vCPUs (Intel Xeon).", "r²SCAN single point with band energies (32 atoms, 24 k-points, bands at 4 k-points): 26 s on 4 vCPUs (Intel Xeon).", "Together these used 29 vCPU-minutes."]}}